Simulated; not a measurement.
{"formula": "Bi", "space_group": "C2/m", "property": "phonon spectrum", "method": {"name": "harmonic phonons by finite displacements in r²SCAN+rVV10", "program": "Our DFT code for the forces and phonopy 4.13 for the interpolation, with our own scripts for the force constants and sums", "known_error": "In our tests of r²SCAN, 11 of 136 crystals with a measured structure had an imaginary mode, and in 7 crystals whose lowest mode was at 20i to 73i cm⁻¹, VASP's lay within 9 cm⁻¹ of it."}, "notes": ["The force constants are from frozen waves at 14 distinct wavevectors, on a superlattice that is at least 13 Å across.", "The electrons are smeared by 0.15 eV, which weakens any anomaly that comes from the Fermi surface.", "The zone's boundary is listed only where a wave doubles the cell.", "In a metal an imaginary mode can depend on the functional: in our test on a compound without moments, one of about 70i cm⁻¹ in r²SCAN was a real 75 in PBEsol.", "The k-points can move a metal's low modes far: in our tests a denser mesh raised one by half in one metal, and made a large imaginary one real in another.", "The dispersion's lines are in the reciprocal axes of the conventional cell, and run from Γ up to the wave that doubles the primitive cell. A point with * is interpolated, which is least sure for the lowest branches, and can make a real mode imaginary.", "A negative frequency is an imaginary one.", "Wavevectors q are in the reciprocal axes of the conventional cell.", "The vibrations are calculated without spin–orbit coupling, which can shift them with such heavy atoms."], "caution": "Some of these results are doubtful; see the notes after them.", "structure": {"cell": {"a": 6.79, "b": 6.233, "c": 3.318, "beta": 109.23}, "sites": [["Bi", "4i", 0.2411, 0, 0.1223]], "relaxed_in": "r²SCAN+rVV10", "starting_structure": "a calculated one from the Materials Project"}, "values": {"has_imaginary_modes": true, "most_imaginary_frequency_cm-1": -37, "most_imaginary_at": "q = (1, 0, 1/2)", "highest_frequency_cm-1": 103, "optical_frequencies_at_gamma_cm-1": [44, 75, 78], "frequencies_at_zone_boundary_cm-1": {"q = (1, 0, 1/2)": [-37, 28, 39, 40, 53, 91], "q = (0, 0, 1/2)": [20, 35, 53, 56, 61, 90], "q = (1, 0, 0)": [24, 24, 32, 38, 73, 82], "q = (1/2, 1/2, 1/2)": [24, 25, 38, 74, 76, 80], "q = (1/2, 1/2, 0)": [25, 31, 52, 78, 81, 102]}, "dispersion_cm-1": {"(ζ, 0, 0)": {"ζ = 0": [0, 0, 0, 44, 75, 78], "ζ = 1/4*": [9, 12, 35, 42, 74, 90], "ζ = 1/2": [20, 20, 38, 52, 71, 99], "ζ = 3/4*": [24, 28, 36, 43, 72, 91], "ζ = 1": [24, 24, 32, 38, 73, 82]}, "(0, ζ, 0)": {"ζ = 0": [0, 0, 0, 44, 75, 78], "ζ = 1/4*": [11, 14, 33, 55, 76, 80], "ζ = 1/2": [20, 24, 37, 73, 78, 78], "ζ = 3/4*": [23, 28, 34, 56, 76, 81], "ζ = 1": [24, 24, 32, 38, 73, 82]}, "(0, 0, ζ)": {"ζ = 0": [0, 0, 0, 44, 75, 78], "ζ = 1/8*": [-20, 7, 42, 60, 80, 83], "ζ = 1/4*": [-29, 21, 68, 72, 82, 89], "ζ = 7/24*": [-29, 25, 69, 72, 80, 90], "ζ = 3/8*": [-24, 32, 61, 69, 72, 91], "ζ = 1/2": [20, 35, 53, 56, 61, 90]}}, "density_of_states": {"bin_width_cm-1": 10, "percent_of_modes": [1, 3, 9, 11, 12, 11, 12, 16, 15, 7, 1], "percent_imaginary": 2.6}, "mean_frequency_cm-1": null, "zero_point_energy_meV_per_atom": null, "vibrational_entropy_J_per_K_mol_atoms": null, "isochoric_heat_capacity_J_per_K_mol_atoms": null}, "measured": ["Measured on Bi (rhombohedral, R-3m): highest zone-centre phonon 100 cm⁻¹ (inelastic neutron scattering).", "Measured on Bi (rhombohedral, R-3m): highest zone-centre phonon 90 cm⁻¹ (single crystal, 300 K, Raman scattering).", "Measured on Bi (A7, R-3m): highest zone-centre phonon 2.9 THz (A1g mode, pump-probe coherent phonon)."], "ground_state": {"method": "r²SCAN+rVV10", "program": "our DFT code", "energy_above_hull_meV_per_atom": 66, "magnetic_order": "none"}, "notes_on_the_results": {"notes": ["The imaginary modes weren't calculated again with more k-points, although too few can make one where the bands are steep.", "There are imaginary modes at 1 of the 14 wavevectors that were calculated. The lowest calculated mode is 37i cm⁻¹ at q = (1, 0, 1/2). It moves the atoms mostly along c. So the crystal, as calculated, would distort at 0 K, unless zero-point motion prevents it. Heat can make such a structure stable, which harmonic phonons can't show.", "The sums over the modes don't count as values, since they need every mode to be real. With every imaginary mode, which is 2.6% of all, taken as a real one of the same size, the sums over the zone give a mean frequency of 58 cm⁻¹, a zero-point energy of 10.9 meV per atom, and at 298 K an entropy of 59.6 and a heat capacity of 24.8 J/(K·mol of atoms).", "The remaining notes are on the crystal's structure and ground state.", "Started from a learned potential's guess instead, DFT relaxes the crystal into another form, with space group Pm-3m and 33.80 Å³ per atom, which is 13 meV per atom lower.", "Another structure of this formula, a measured one (COD 9009658) in space group R-3m, lies 66 meV per atom below the crystal."]}, "run_times": {"this_property": ["Our DFT code, r²SCAN+rVV10 single point, 37 runs: from 18 s (4 atoms, 1,920 k-points) to 64 s (8 atoms, 960 k-points) on 16 vCPUs (AMD EPYC), summing to 25 min.", "phonopy, phonon spectrum and thermal properties from given force constants (2 atoms): 1 s on 4 vCPUs (AMD EPYC).", "phonopy, phonon density of states from given force constants (2 atoms): 1 s on 4 vCPUs (AMD EPYC).", "phonopy, phonon dispersion from given force constants (2 atoms): 1 s on 4 vCPUs (AMD EPYC).", "Together these used 6.7 vCPU-hours."]}}